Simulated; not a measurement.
{"formula": "InAl3N4", "space_group": "Cm", "property": "phonon-limited carrier mobility", "of": {"carriers": "holes"}, "method": {"name": "Iterated Boltzmann equation with all phonons and electron–phonon matrix elements in PBEsol at the structure given, dipoles and quadrupoles included, on bands that our own script fitted to HSE06's, with spin–orbit coupling in the bands but not in the permittivities", "program": "ABINIT 10.8.3, and our DFT code for HSE06's bands", "known_error": "It leaves out defects, dopants, polarons and two-phonon scattering, and our tests, in which ten mobilities came out 0.7 to 3.2 times those measured, had no run that failed a check, as this one did."}, "notes": ["The mobility is the ordered model's. Order can split the bands' edges, and scattering by disorder is left out, so the disordered alloy's may be several times lower.", "The conductivity mass is the harmonic mean over three axes.", "The permittivities are PBEsol's, with its gap widened by 1.25 eV, as much as HSE06 widens it between PBEsol's edges. 1/ε∞ − 1/ε₀, together with the polar phonons' energy, sets how strongly those of long wavelength scatter. The polar phonons that scatter most may lie below the highest. At shorter wavelengths the scattering keeps more of PBEsol's own screening.", "Values without an axis are means over directions.", "The remaining notes are on the crystal's structure and ground state.", "The gap in r²SCAN is typically 20 to 30% too narrow, by our tests."], "caution": "Some of these results are doubtful; see the notes after them.", "values": {"drift_mobility_300K_cm2_per_V_s": null, "weighted_mobility_300K_cm2_per_V_s": null, "diffusion_coefficient_300K_cm2_per_s": null, "momentum_relaxation_time_300K_fs": null, "acoustic_branches_share_of_resistance_to_nearest_5_percent": null, "conductivity_mass_300K_in_electron_masses": 1.8, "principal_conductivity_mass_300K_in_electron_masses": [0.76, 2.8, 30], "density_of_states_mass_of_all_valleys_300K_in_electron_masses": 3.4, "effective_density_of_states_300K_1e19_per_cm3": 16, "modelled_seebeck_coefficient_at_1e18_per_cm3_300K_microvolt_per_K": 640, "modelled_highest_power_factor_300K_microwatt_per_cm_K2": null, "electronic_permittivity": 4.6, "static_permittivity": 8.9, "highest_phonon_energy_meV": 106}, "structure": {"cell": {"a": 11.774, "b": 3.202, "c": 5.575, "beta": 117.84}, "sites": [["In", "2a", 0, 0, 0], ["Al", "2a", 0.2443, 0, 0.5813], ["Al", "2a", 0.4968, 0, 0.5036], ["Al", "2a", 0.7546, 0, 0.0932], ["N", "2a", 0.2037, 0, 0.2049], ["N", "2a", 0.4232, 0, 0.734], ["N", "2a", 0.6861, 0, 0.6944], ["N", "2a", 0.9375, 0, 0.2983]], "relaxed_in": "r²SCAN", "starting_structure": "an ordered model of a disordered alloy, made by putting other elements into a structure from the Materials Project or the Crystallography Open Database and relaxing it with the learned potential PET-OMat"}, "ground_state": {"method": "r²SCAN", "program": "our DFT code", "energy_above_hull_meV_per_atom": 85, "magnetic_order": "none"}, "notes_on_the_results": {"notes": ["The mobility isn't shown to be converged with the carriers' mesh of wavevectors.", "The conductivity mass isn't shown to be converged with the carriers' mesh of wavevectors.", "Of the holes, 70% lie in one valley at Γ and 30% in one valley at the zone-boundary point k = (1, 0, 0) in the cell's reciprocal vectors (21 meV further from the gap). HSE06 can misplace one valley against another by 0.1 eV, which could change the mobility severalfold.", "The acoustic phonons (the three lowest branches) cause about 10% of the resistance, as found by a run with them alone, though its mesh may be too coarse for that to hold.", "The Seebeck coefficient and the power factor are from a model with these carriers alone, in which the conductivity is a power of the energy, fitted to the Boltzmann equation's solution. The power factor is the highest within the doping that the model covers, at about 4 × 10²⁰ per cm³. The model leaves out scattering by dopants, screening by their carriers, and phonon drag. In our tests on 19 samples of seven crystals, within the doping that it covers, the model gave 0.3 to 1.4 times the measured Seebeck coefficients, and typically 0.8 times. It gave 1.2 to 6 times four measured power factors. Whether a crystal with so wide a gap can be doped that far isn't calculated. With a third as many wavevectors the power factor is 14% higher. On that mesh the mobility changes the other way, so the difference comes from the model's fitted exponent or the density-of-states mass.", "With PBEsol's own bands (conductivity mass 1.9 mₑ) and electronic permittivity (5.2), the mobility would be about the same. With a third as many wavevectors for the carriers, the mobility is 49% lower, so the value isn't converged. That is for the mean. The coarser mesh gives principal values of 2.1, 12 and 20, so the mobility isn't converged in at least one direction. That coarser mesh, or one like it, gave the acoustic phonons' share and the values on PBEsol's own bands, which may be far off, so the share isn't among the values.", "The carriers' mesh leaves some of these values rough, and a second run, on a finer one, gave no result that could be used. The first run's two meshes differ by a factor of over 1.5 in the mean mobility, the mobility along the best axis and the weighted mobility, which therefore aren't among the values.", "The mobility comes out at 22 cm²/(V s) as a mean over directions, with principal values of 1.7, 17 and 47.", "The relaxation time comes out at 22 fs.", "The power factor comes out at 28 μW/(cm K²).", "Whatever is calculated from the mean mobility is left out of the values with it."]}, "run_times": {"this_property": ["ABINIT, PBEsol search for band valleys with its ground state (8 atoms, bands with spin–orbit coupling): 43 min on 32 vCPUs (AMD EPYC).", "ABINIT, PBEsol DFPT electron–phonon coupling with its ground state and iterative Boltzmann mobilities (8 atoms, 75-point q-mesh, k-meshes up to 24×24×8 near the band edge, bands with spin–orbit coupling): 7.5 h on 60 vCPUs (AMD EPYC).", "ABINIT, PBEsol DFPT electron–phonon coupling with its ground state and iterative Boltzmann mobilities, unfinished (8 atoms, 75-point q-mesh, bands with spin–orbit coupling): 20 h on 60 vCPUs (AMD EPYC)."]}}